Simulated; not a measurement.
{"formula": "MnCl2", "space_group": "R-3m", "property": "relaxed structure and ground state", "method": {"name": "r²SCAN+rVV10", "program": "dft", "in_general": "The crystal is relaxed with density functional theory in a plane-wave PAW code, using r²SCAN+rVV10, with spin. That is r²SCAN, a meta-GGA functional, with the nonlocal rVV10 term for dispersion forces. DFT starts from a learned potential's guess (PET-MAD or PET-OMat) where that lies near the starting structure, and from the starting structure too where the guess goes far. A few collinear magnetic orders are tried wherever a moment survives, and the relaxation keeps the starting symmetry unless such an order lowers it. All this is at 0 K, for perfectly ordered crystals, without zero-point energy, spin–orbit coupling or a Hubbard U."}, "caution": "Some of these results are doubtful; see the notes after them.", "values": {"volume_Å3_per_atom": 22.49, "density_g_per_cm3": 3.1, "formation_energy_eV_per_atom": -1.669, "cohesive_energy_eV_per_atom": 3.7, "band_gap_eV": 3.25, "least_direct_gap_eV": 3.25, "magnetic_order": "antiferromagnetic", "net_spin_moment_μB_per_formula_unit": 0.0, "largest_atomic_spin_moment_μB": 4.43}, "structure": {"cell": {"a": 3.659, "c": 17.454}, "sites": [["Mn", "3a", 0, 0, 0], ["Cl", "6c", 0, 0, 0.2536]], "relaxed_in": "r²SCAN+rVV10", "starting_structure": "a calculated one from the Alexandria database", "before_relaxation": {"space_group": "R-3m", "cell": {"a": 3.71, "c": 19.604}, "sites": [["Mn", "3a", 0, 0, 0], ["Cl", "6c", 0, 0, 0.263]]}}, "notes_on_the_results": {"notes": ["Relaxed MnCl₂: space group R-3m, 3 atoms in the primitive cell, 22.49 Å³ per atom, 3.10 g/cm³", "Neighbours: Mn has 6 Cl at 2.53 Å [MnCl₆ octahedron]. Cl has 3 Mn at 2.53 Å. The shortest Mn–Mn distance is 3.66 Å.", "The strongest bonds, judged by their lengths, form layers, and the shortest contact between those is Cl–Cl at 3.70 Å.", "Formation energy: −1.669 eV per atom, from antiferromagnetic δ-Mn (space group Im-3m, lower in r²SCAN+rVV10 than its usual form) and Cl₂ molecules.", "Cohesive energy: 3.70 eV per atom, from free atoms. The elements' own are Mn 3.46, Cl 1.31. The calculated values leave out spin–orbit coupling, which lowers the cohesive energy of this crystal by 0.03 eV per atom, to 3.67. That estimate has only the changes in the elements' own cohesive energies.", "Magnetism: antiferromagnetic, with no net moment. Spins are opposed in 2/3 of the Mn–Mn pairs at 3.66 Å. The spins form (110) layers 1.8 Å apart, two up and two down. The moments within atomic spheres, whose radii are about 0.4 of each atom's shortest bond and so grow with it, are Mn ±4.43, Cl ±0.03 μB.", "This is the lowest state found from ten collinear starts. On the structure relaxed from parallel spins, rougher runs with fewer k-points give the states these energies in meV per Mn, by the share of Mn–Mn pairs that are opposed: this order (2/3 at 3.67 Å, 1/3 at 6.19 Å and 1/3 at 6.36 Å), −3.8; 2/3 at 3.67 Å, 2/3 at 6.19 Å and 1/3 at 6.36 Å, −3.5; 2/3 at 3.67 Å, 1/3 at 6.19 Å and 2/3 at 6.36 Å, −2.9; 2/3 at 3.67 Å, 2/3 at 6.19 Å and 2/3 at 6.36 Å, −2.3; parallel, 0. With each relaxed and with the full k-points, this state lies 4.3 meV per Mn below parallel spins. In the rougher runs, another order has nearly this one's energy, and a gap in r²SCAN+rVV10 that is about 0.4 eV narrower. The list leaves out further states, from −1.0 up.", "This order shifts atoms by up to 0.01 Å, which is averaged out in the structure above.", "Band gap (r²SCAN+rVV10): 3.25 eV, direct. That is in the zone of the magnetic cell, which is 4 times as large as the crystal's primitive cell and folds its bands."]}, "run_times": {"this_calculation": ["The learned potential PET-OMat, first guess at the structure, which DFT may not use (3 atoms): 12 s on 4 vCPUs (AMD EPYC).", "r²SCAN+rVV10 single point, 12 runs (spin-polarised): from 3 s (3 atoms, 108 k-points, light settings) to 27 s (6 atoms, 128 k-points, light settings) on 4 vCPUs, summing to 2.6 min.", "r²SCAN+rVV10 relaxation, 2 runs (3 atoms, spin-polarised): 12 s (196 k-points, 2 steps) and 96 s (108 k-points, 11 steps) on 4 vCPUs (Intel Xeon).", "r²SCAN+rVV10 relaxation, 4 runs (spin-polarised): from 5 s (3 atoms, 675 k-points, 2 steps) to 1.9 min (12 atoms, 216 k-points, 6 steps) on 16 vCPUs, summing to 3.3 min.", "r²SCAN+rVV10 single point with band energies, 3 runs (12 atoms, 216 k-points, spin-polarised): from 12 s (bands at 10 k-points) to 37 s (bands at 85 k-points) on 16 vCPUs, summing to 77 s.", "Together these used 91 vCPU-minutes."]}}